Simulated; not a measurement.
{"formula": "LaPd4As2", "space_group": "Cmmm", "property": "electric field gradients and quadrupole couplings", "method": {"name": "r²SCAN", "program": "dft", "known_error": "In our tests on 74 crystals, 83 quadrupole couplings of various elements lay typically 10% from the measured ones, and within 25% four times in five, though small ones can be far off."}, "notes": ["The gradients are for atoms at rest. Vzz is the tensor's principal value of largest size. A coupling is the size of eQVzz/h, for the isotope's tabulated quadrupole moment Q (Stone, IAEA, INDC(NDS)-0833, 2021). A site's number counts its element's sites in the structure's order."], "caution": "Some of these results are doubtful; see the notes after them.", "structure": {"cell": {"a": 4.375, "b": 13.179, "c": 4.456}, "sites": [["La", "2a", 0, 0, 0], ["Pd", "4i", 0, 0.3207, 0], ["Pd", "4j", 0, 0.1821, 0.5], ["As", "4j", 0, 0.4015, 0.5]], "relaxed_in": "r²SCAN", "starting_structure": "a calculated one from the Alexandria database"}, "values": {"sites": {"La": {"Vzz_1e21_V_per_m2": -6.1, "asymmetry": 0.29, "isotope": "139La", "quadrupole_coupling_size_MHz": 30.4, "highest_NQR_line_MHz": 6.45}, "Pd1": {"Vzz_1e21_V_per_m2": null}, "Pd2": {"Vzz_1e21_V_per_m2": null}, "As": {"Vzz_1e21_V_per_m2": 16.0, "asymmetry": 0.13, "Vzz_axis": "along b (towards a neighbouring As)", "isotope": "75As", "quadrupole_coupling_size_MHz": 120, "highest_NQR_line_MHz": 60.2}}}, "ground_state": {"method": "r²SCAN", "program": "dft", "energy_above_hull_meV_per_atom": 56, "magnetic_order": "none"}, "notes_on_the_results": {"notes": ["In 10²¹ V/m², Vzz comes out as +3.7 (asymmetry 0.98) at Pd1 and +4.07 (asymmetry 0.58) at Pd2. That isn't given as a value, since it's what is left of large parts that cancel, on which our codes have disagreed.", "By Löwdin's projections, As's p orbital along the axis of Vzz holds 1.05 electrons, and the two across it 1.28 each on average. These counts move charge from anions to cations, so they compare only between sites with like neighbours, and to about 0.03 electron. In our tests such counts followed large changes of a gradient, but not always those of about 10%.", "At La, a coarser mesh of k-points may change the gradient by up to a quarter, or by 0.04 × 10²¹ V/m² where it is small.", "Where the asymmetry is near 1, Vzz's sign and axis say little.", "The remaining notes are on the crystal's structure and ground state.", "The crystal lies 56 meV per atom above another structure of this formula, one from Alexandria in space group P4_2/mnm."]}, "run_times": {"this_property": ["r²SCAN single point with electric field gradients, 2 runs (7 atoms): 22 s (1,536 k-points) and 65 s (3,300 k-points) on 16 vCPUs (Intel Xeon).", "r²SCAN single point (7 atoms, 672 k-points): 55 s on 4 vCPUs (Intel Xeon).", "Together these used 27 vCPU-minutes."]}}